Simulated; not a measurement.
{"formula": "Ag2Te2O5", "space_group": "Ima2", "property": "relaxed structure and formation energy", "method": {"name": "r²SCAN+rVV10", "program": "our DFT code", "known_error": "On layered crystals in our tests, it missed measured formation enthalpies by 0.08 eV per atom and volumes by 1.9% on average. Its competing phases and elements may have used any of our builds. Put on one zero, their energies agreed within 0.13 meV per atom in nine of ten, but about one magnetic run in fifty ended in another state."}, "notes": ["The values with spin–orbit coupling rest on a further run, with no atom moved. All the others leave it out. In our tests on six compounds, our DFT code and VASP differed by 0.01 eV per atom on average in the coupling's effect on the formation energy.", "The hull is built from a list of measured and predicted phases of these elements, in the same method. Most of those were relaxed by a learned potential and then loosely by DFT, which in a few left the potential's cell as it was.", "In our tests the cohesive energies of 22 transition metals missed by 0.4 eV per atom on average, and a compound carries its elements' errors in proportion.", "A label such as Te1 counts that element's sites, in the structure's order.", "The formation energy is relative to fcc Ag, trigonal Te and O₂ molecules.", "Our list of phases has no other structure of this formula, so none was compared.", "r²SCAN+rVV10 puts Cu's and Ag's filled d levels too high, so such a compound's gap is typically 0.8 to 1.5 eV too narrow, and can close."], "caution": "Some of these results are doubtful; see the notes after them.", "structure": {"cell": {"a": 12.891, "b": 6.433, "c": 6.397}, "sites": [["Ag", "8c", 0.133, 0.0302, 0], ["Te", "4a", 0, 0, 0.423], ["Te", "4b", 0.25, 0.5212, 0.0549], ["O", "4b", 0.25, 0.1714, 0.3412], ["O", "8c", 0.0674, 0.1677, 0.6191], ["O", "8c", 0.1407, 0.6921, 0.9316]], "relaxed_in": "r²SCAN+rVV10", "before_relaxation": {"source": "a calculated one from the Alexandria database", "space_group": "Ima2", "cell": {"a": 13.185, "b": 6.372, "c": 7.102}, "sites": [["Ag", "8c", 0.1213, 0.0169, 0], ["Te", "4a", 0, 0, 0.4445], ["Te", "4b", 0.25, 0.5029, 0.0694], ["O", "4b", 0.25, 0.2106, 0.3903], ["O", "8c", 0.0622, 0.1812, 0.6223], ["O", "8c", 0.1434, 0.6773, 0.9485]]}}, "values": {"formation_energy_eV_per_atom": -0.78, "energy_above_hull_meV_per_atom": 70, "cohesive_energy_eV_per_atom": 3.62, "band_gap_eV": 2.17, "gap_is_direct": false, "least_direct_gap_eV": 2.43, "density_g_per_cm3": 6.9, "volume_Å3_per_atom": 14.74, "magnetic_order": "none", "formation_energy_with_spin_orbit_eV_per_atom": -0.767, "band_gap_with_spin_orbit_eV": 2.14, "least_direct_gap_with_spin_orbit_eV": 2.38, "dimensions_of_bonding": 3, "is_polar": true, "nearest_neighbours_Å": {"Te–O": 1.85, "Ag–O": 2.22}, "neighbours": {"Ag": "5 O (2 at 2.22 to 2.25 and 3 at 2.64 to 2.80 Å, the nearest two 158° apart) and 1 Ag at 3.02 Å [1 more O at 3.11 Å]", "Te1": "4 O (2 at 1.87 and 2 at 2.20 Å, the nearest two 96° apart)", "Te2": "3 O (1 at 1.85 and 2 at 1.95 Å) [TeO₃ trigonal pyramid]", "O1": "1 Te at 1.85 Å and 4 Ag (2 at 2.64 and 2 at 2.80 Å)", "O2": "1 Te at 1.87 Å and 2 Ag at 2.25 and 2.73 Å", "O3": "2 Te at 1.95 and 2.20 Å and 1 Ag at 2.22 Å"}, "lowest_mixture_of_other_formulas": [{"formula": "TeO2", "space_group": "P4_32_12", "share_of_atoms": 0.409, "formation_energy_eV_per_atom": -1.121, "structure_is_from": "the Materials Project"}, {"formula": "Ag2Te4O11", "space_group": "P-1", "share_of_atoms": 0.305, "formation_energy_eV_per_atom": -0.948, "structure_is_from": "the Materials Project"}, {"formula": "Ag13O6Te", "space_group": "Fm-3c", "share_of_atoms": 0.287, "formation_energy_eV_per_atom": -0.361, "structure_is_by_analogy": true}], "energy_above_that_mixture_meV_per_atom": 70}, "notes_on_the_results": {"notes": ["DFT reaches this structure both by itself and after a learned potential has taken the relaxation's first steps. No distortion of lower symmetry was looked for, except any that an order of spins or orbitals brings, so the crystal may be unstable against one.", "The crystal's relaxation moved far from the starting structure.", "Through its 5 O, Ag shares edges with 3 Ag, and corners with 2 Ag (Ag–O–Ag 147°) and 6 Te. Through its 4 O, Te1 shares corners with 6 Ag and 2 Te (Te–O–Te 107°). Through its 3 O, Te2 shares corners with 6 Ag and 2 Te (Te–O–Te 107°).", "No moments survive from a start with parallel spins.", "The band gap is indirect, from a point near k = (0, 0.33, 0) to a point near k = (1, 0, 0.08). The least direct gap lies at a point near k = (0, 0.27, 0). Here k is in the reciprocal axes of the conventional cell."]}, "run_times": {"relaxation_and_ground_state": ["The learned potential PET-MAD, first guess at the structure, which DFT may not use (18 atoms): 14 s on 4 vCPUs (AMD EPYC).", "Our DFT code, r²SCAN+rVV10 single point, 4 runs (18 atoms): from 14 s (3×3×3 k-mesh) to 26 s (32 k-points, spin-polarised) on 4 vCPUs (AMD EPYC), summing to 90 s.", "Our DFT code, r²SCAN+rVV10 relaxation, 2 runs (18 atoms): 12 s (3×3×3 k-mesh, 9 steps) and 13 s (32 k-points, 8 steps) on 16 vCPUs (AMD EPYC).", "Our DFT code, r²SCAN+rVV10 relaxation (18 atoms, 3×3×3 k-mesh, 2 steps): 18 s on 4 vCPUs (AMD EPYC).", "Our DFT code, r²SCAN+rVV10 single point with band energies (18 atoms, 32 k-points, bands at 61 k-points): 11 s on 16 vCPUs (AMD EPYC).", "Our DFT code, r²SCAN+rVV10 single point with band energies, 2 runs (18 atoms, 32 k-points): 17 s (bands at 10 k-points) and 23 s (bands at 24 k-points) on 4 vCPUs (AMD EPYC).", "Our DFT code, r²SCAN+rVV10+SOC single point with band energies (18 atoms, 3×3×3 k-mesh, bands at 13 k-points): 17 s on 16 vCPUs (AMD EPYC).", "Together these used 25 vCPU-minutes."]}}